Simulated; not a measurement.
{"formula": "LaAu2F8", "space_group": "I422", "property": "magnetic moments under pressure", "method": {"name": "r²SCAN, from cells of slightly less and more volume with the shape and atoms relaxed, at 0 K", "program": "dft", "known_error": "In our tests of r²SCAN on three strongly magnetic metals, the net moment's fall with pressure was within 12% of the measured one in two of them, but three times too small in YFe₂, and in 29 crystals whose d ln m/d ln V was 1 or more, another meta-GGA found no magnetic order in half, and typically differed by a factor of two in the rest."}, "notes": ["The values leave out spin–orbit coupling.", "The remaining notes are on the crystal's structure and ground state.", "Without a U, r²SCAN can turn an insulating oxide or halide with moments into a metal.", "r²SCAN can give a metal moments that are too large, or that the real one lacks, and can choose the wrong order."], "caution": "Some of these results are doubtful; see the notes after them.", "values": {"log_moment_slope_with_log_volume": 0.0, "hydrostatic_bulk_modulus_GPa": 34.6}, "structure": {"cell": {"a": 5.736, "c": 11.115}, "sites": [["La", "2a", 0, 0, 0], ["Au", "4d", 0, 0.5, 0.25], ["F", "16k", 0.1635, 0.3124, 0.8781]], "relaxed_in": "r²SCAN", "starting_structure": "a calculated one from the Alexandria database"}, "ground_state": {"method": "r²SCAN", "program": "dft", "energy_above_hull_meV_per_atom": 95, "magnetic_order": "ferromagnetic", "kind_of_order_is_decided_in_this_method": false}, "notes_on_the_results": {"notes": ["With 2% less and more volume (steps of 0.02 in ln V), and the shape and atoms relaxed, in the same magnetic order, the pressure changes by +0.73 and −0.66 GPa, which is a bulk modulus of 34.6 GPa. Each 1% of volume changes a by 0.48% and c by 0.03%.", "The integral of the spin density's size, which is 0.10 μB per atom, changes by 0.00% when squeezed and by −0.01% when stretched, so d ln m/d ln V is 0.00. The net moment doesn't change.", "A small strain leads to a lower energy, so the structure may be unstable, and these results are for it with its symmetry kept.", "The remaining notes are on the crystal's structure and ground state.", "The magnetic order is undecided, since the lowest states are too close to rank with confidence.", "The ground state's Fermi level lies about 0.3 eV above a gap of about 1.6 eV, with 1 electron between them for every 11 atoms, and about 0.2 eV below a gap of about 0.4 eV, with 1 hole between them for every 11 atoms."]}, "run_times": {"this_property": ["r²SCAN relaxation in a fixed cell, 5 runs (11 atoms, 600 k-points, spin-polarised): from 15 s (1 step) to 32 s (4 steps) on 16 vCPUs (AMD EPYC), summing to 1.9 min."]}}